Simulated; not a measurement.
{"formula": "Zr2Rh4Ir2B", "space_group": "I4/mmm", "property": "relaxed structure and formation energy", "method": {"name": "r²SCAN", "program": "dft", "known_error": "On alloys and other crystals with few anions or none in our tests, it missed measured formation enthalpies by 0.05 eV per atom and volumes by 1.5% on average. Its competing phases and elements may have used any of our builds. Put on one zero, their energies agreed within 0.13 meV per atom in nine of ten, but about one magnetic run in fifty ended in another state."}, "notes": ["A learned potential took the relaxation's first steps, and DFT finished it. No distortion of lower symmetry was looked for, except any that an order of spins or orbitals brings, so the crystal may be unstable against one.", "The values with spin–orbit coupling rest on a further run, with no atom moved. All the others leave it out.", "The hull is built from a list of measured and predicted phases of these elements, in the same method. Most of those were relaxed by a learned potential and then loosely by DFT, which in a few left the potential's cell as it was.", "In our tests the cohesive energies of 22 transition metals missed by 0.4 eV per atom on average, and a compound carries its elements' errors in proportion.", "The states at the Fermi level are averaged over about 0.1 eV.", "Our list of phases has no other structure of this formula, so none was compared."], "values": {"formation_energy_eV_per_atom": -0.892, "energy_above_hull_meV_per_atom": 0, "cohesive_energy_eV_per_atom": 6.85, "band_gap_eV": 0.0, "states_at_fermi_level_per_eV_per_atom": 0.55, "unenhanced_sommerfeld_coefficient_mJ_per_K2_per_mol_of_atoms": 1.31, "density_g_per_cm3": 12.67, "volume_Å3_per_atom": 14.41, "magnetic_order": "none", "formation_energy_with_spin_orbit_eV_per_atom": -0.884, "band_gap_with_spin_orbit_eV": 0.0, "states_at_fermi_level_with_spin_orbit_per_eV_per_atom": 0.55, "dimensions_of_bonding": 3, "is_polar": false, "nearest_neighbours_Å": {"Ir–B": 2.06, "Rh–B": 2.07, "Zr–Rh": 2.84}, "neighbours": {"Zr": "8 Rh at 2.84 Å and 4 Ir at 2.84 Å [cuboctahedron]", "Rh": "1 B at 2.07 Å, 4 Rh (2 at 2.75 and 2 at 2.93 Å), 4 Ir (2 at 2.76 and 2 at 2.92 Å) and 4 Zr at 2.84 Å", "Ir": "1 B at 2.06 Å, 8 Rh (4 at 2.76 and 4 at 2.92 Å) and 4 Zr at 2.84 Å", "B": "2 Ir at 2.06 Å and 4 Rh at 2.07 Å [BIr₂Rh₄ octahedron]"}, "shortest_distances_of_other_pairs_Å": {"Ir–Ir": 3.91}, "lowest_mixture_of_other_formulas": [{"formula": "Zr2Rh6B", "space_group": "Fm-3m", "share_of_atoms": 0.667, "formation_energy_eV_per_atom": -0.882, "structure_is_by_analogy": true}, {"formula": "Zr2Ir6B", "space_group": "Fm-3m", "share_of_atoms": 0.333, "formation_energy_eV_per_atom": -0.887, "structure_is_from": "the Materials Project"}], "energy_above_that_mixture_meV_per_atom": -8}, "structure": {"cell": {"a": 5.682, "c": 8.032}, "sites": [["Zr", "4d", 0, 0.5, 0.25], ["Rh", "8h", 0.2578, 0.2578, 0], ["Ir", "4e", 0, 0, 0.2568], ["B", "2a", 0, 0, 0]], "relaxed_in": "r²SCAN", "before_relaxation": {"source": "a calculated one from the Alexandria database", "space_group": "I4/mmm", "cell": {"a": 5.731, "c": 8.106}, "sites": [["Zr", "4d", 0, 0.5, 0.25], ["Rh", "8h", 0.258, 0.258, 0], ["Ir", "4e", 0, 0, 0.257], ["B", "2a", 0, 0, 0]]}}, "notes_on_the_results": {"notes": ["The formation energy is relative to ω-Zr (lower in r²SCAN than its usual form), fcc Rh, fcc Ir and α-rhombohedral B.", "The relaxed crystal is itself among the listed phases, one from Alexandria.", "No lower state came from starting with parallel or opposed spins."]}, "run_times": {"relaxation_and_ground_state": ["The learned potential PET-MAD, first guess at the structure, which DFT may not use (9 atoms): 15 s on 4 vCPUs (AMD EPYC).", "r²SCAN single point, 10 runs: from 7 s (9 atoms, 6×6×6 k-mesh, light settings) to 25 s (18 atoms, 108 k-points, spin-polarised, light settings) on 4 vCPUs (AMD EPYC), summing to 2.4 min.", "r²SCAN single point (18 atoms, 108 k-points, spin-polarised, light settings): 10 s on 16 vCPUs (AMD EPYC).", "r²SCAN relaxation (9 atoms, 7×7×7 k-mesh, 4 steps): 14 s on 4 vCPUs (AMD EPYC).", "r²SCAN single point with band energies (9 atoms, 7×7×7 k-mesh, bands at 150 k-points): 23 s on 4 vCPUs (AMD EPYC).", "r²SCAN single point with density of states (9 atoms, 5×5×5 k-mesh, 10×10×10 k-mesh for the density of states): 12 s on 4 vCPUs (AMD EPYC).", "r²SCAN+SOC single point with density of states (9 atoms, 5×5×5 k-mesh, 10×10×10 k-mesh for the density of states): 17 s on 16 vCPUs (AMD EPYC).", "Together these used 21 vCPU-minutes."]}}